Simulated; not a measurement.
{"formula": "BaRh4Si4", "space_group": "I4/m", "property": "Bader charges", "method": {"name": "r²SCAN, with Bader's analysis of the density", "program": "our DFT code", "known_error": "In our tests on over 100 crystals, our DFT code's and VASP's mean charges of an element differed by 0.01 e in the median, and by about 0.3 e at most, in perchlorates, where our DFT code's match a calculation with all the electrons."}, "notes": ["A Bader charge is not an oxidation state: in a salt it's usually smaller, and in an alloy it also counts how the atoms share the space.", "Our own script averages the atoms' charges, and gives any maximum of the density on a bond between two like atoms of a non-metal or metalloid to those atoms.", "Electrons between the atoms, as in an electride, count as an atom's unless the density has a maximum there."], "values": {"mean_charges_e": {"Ba": 1.32, "Rh": -1.22, "Si": 0.89}, "mean_basin_volumes_Å3": {"Ba": 25.2, "Rh": 20.3, "Si": 12.6}}, "structure": {"cell": {"a": 8.724, "c": 4.12}, "sites": [["Ba", "2a", 0, 0, 0], ["Rh", "8h", 0.1448, 0.4105, 0], ["Si", "8h", 0.2197, 0.666, 0]], "relaxed_in": "r²SCAN", "starting_structure": "a calculated one from the Alexandria database"}, "ground_state": {"method": "r²SCAN", "program": "our DFT code", "energy_above_hull_meV_per_atom": 50, "magnetic_order": "none"}, "run_times": {"this_property": ["Our DFT code, r²SCAN single point with Bader charges (9 atoms, 648 k-points): 40 s on 4 vCPUs (AMD EPYC)."]}}